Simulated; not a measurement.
{"formula": "VNi5Pt6", "space_group": "Cmmm", "property": "electric field gradients and quadrupole couplings", "method": {"name": "r²SCAN", "program": "our DFT code", "known_error": "These runs use our DFT code's usual PAW data, as the ground state did."}, "notes": ["The gradients are for atoms at rest. Vzz is the tensor's principal value of largest size. A coupling is the size of eQVzz/h, for the isotope's tabulated quadrupole moment Q (Stone, IAEA, INDC(NDS)-0833, 2021). A site's number counts its element's sites in the structure's order.", "Spin–orbit coupling is left out, which can move the gradients at and beside Pt. In our tests it moved some heavy elements' by next to nothing, and Bi's in Bi₂Se₃ by over half.", "The gradients are those of the magnetic state, whose order, uneven filling of the orbitals or slight distortion can give a site a gradient or an asymmetry that the structure's symmetry forbids. Where it makes a site's atoms differ, the largest is given. An NQR line leaves out the hyperfine field of that order, which would split it.", "The remaining notes are on the crystal's structure and ground state.", "r²SCAN can give a metal moments that are too large, or that the real one lacks, and can choose the wrong order."], "caution": "Some of these results are doubtful; see the notes after them.", "values": {"sites": {"V": {"Vzz_1e21_V_per_m2": 1.41, "asymmetry": 0.53, "isotope": "51V", "quadrupole_coupling_size_MHz": 1.77, "highest_NQR_line_MHz": 0.369}, "Ni1": {"Vzz_1e21_V_per_m2": 5.18, "asymmetry": 0.51, "isotope": "61Ni", "quadrupole_coupling_size_MHz": 20.3, "highest_NQR_line_MHz": 10.6}, "Ni2": {"Vzz_1e21_V_per_m2": -1.26, "asymmetry": 0.1, "isotope": "61Ni", "quadrupole_coupling_size_MHz": 4.92, "highest_NQR_line_MHz": 2.46}, "Ni3": {"Vzz_1e21_V_per_m2": -2.61, "asymmetry": 0.08, "isotope": "61Ni", "quadrupole_coupling_size_MHz": 10.2, "highest_NQR_line_MHz": 5.12}, "Pt1": {"Vzz_1e21_V_per_m2": 9.71, "asymmetry": 0.5, "Vzz_axis": "along c"}, "Pt2": {"Vzz_1e21_V_per_m2": 8.72, "asymmetry": 0.15, "Vzz_axis": "at 49° to its shortest bond (to Ni)"}}}, "structure": {"cell": {"a": 3.816, "b": 11.453, "c": 7.26}, "sites": [["V", "2a", 0, 0, 0], ["Ni", "2d", 0, 0, 0.5], ["Ni", "4i", 0, 0.3347, 0], ["Ni", "4j", 0, 0.3383, 0.5], ["Pt", "4l", 0, 0.5, 0.2436], ["Pt", "8n", 0, 0.1671, 0.2508]], "relaxed_in": "r²SCAN", "starting_structure": "a calculated one from the Alexandria database"}, "ground_state": {"method": "r²SCAN", "program": "our DFT code", "energy_above_hull_meV_per_atom": 0, "magnetic_order": "ferrimagnetic"}, "notes_on_the_results": {"notes": ["By Löwdin's projections in our DFT code, Pt1's d orbitals hold 8.96 electrons, and dxy + dx²−y² − (dxz + dyz)/2 − dz² is −0.05, with z along the axis of Vzz; Pt2's d orbitals hold 8.99 electrons, and dxy + dx²−y² − (dxz + dyz)/2 − dz² is −0.05, with z along the axis of Vzz. These counts move charge from anions to cations, so they compare only between sites with like neighbours, and to about 0.03 electron. A positive imbalance makes Vzz more positive, but uneven p orbitals, which aren't counted, often outweigh it.", "The gradient at Pt1 and Pt2 is what is left of large parts that cancel.", "The gradient at Ni1, Ni2 and Ni3 is less sure than the known error says. In our repeats of gradients over 0.3 × 10²¹ V/m² that passed our other checks, our DFT code's and VASP's sizes differed by over a quarter at 17 of 48 sites of Ni, against 4% of the sites of most other elements.", "At V, Ni1, Ni2 and Ni3, a coarser mesh of k-points may change the gradient by up to a quarter, or by 0.04 × 10²¹ V/m² where it is small.", "We haven't compared a gradient at Pt1 and Pt2 with measurement, so the known error doesn't cover it."]}, "run_times": {"this_property": ["Our DFT code, r²SCAN single point with electric field gradients (12 atoms, 1,152 k-points, spin-polarised): 2.9 min on 16 vCPUs (Intel Xeon).", "Our DFT code, r²SCAN single point with electric field gradients on a coarser k-mesh as a check (12 atoms, 540 k-points, spin-polarised): 4.2 min on 4 vCPUs (Intel Xeon).", "Our DFT code, r²SCAN single point (12 atoms, 540 k-points, spin-polarised): 80 s on 16 vCPUs (AMD EPYC).", "Together these used 84 vCPU-minutes."]}}